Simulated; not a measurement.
{"formula": "LiCaAlN2", "space_group": "P2_1/c", "property": "elastic stiffness", "method": {"name": "r²SCAN, from the stresses under strains of about 1% with the atoms relaxed, at 0 K", "program": "dft", "known_error": "In our tests of r²SCAN on semiconductors and insulators without moments, the bulk modulus was typically 6% from the measured one (167 crystals), and the shear modulus 4%, mostly too high (57)."}, "notes": ["The constants are the independent ones, in Voigt's notation, with x along a and y in the plane of a and b.", "The first three moduli are a polycrystal's, as Hill's means of Reuss's and Voigt's bounds, and they give the sound speeds and the Debye temperature. The hydrostatic bulk modulus is a single crystal's, in the limit of zero pressure. The minimum conductivity is Cahill's estimate of what vibrations alone would carry in the same solid fully disordered, at high temperature, and isn't the crystal's.", "An elastically stable crystal can still have unstable vibrations.", "The remaining notes are on the crystal's structure and ground state.", "The gap in r²SCAN is typically 20 to 30% too narrow, by our tests."], "values": {"bulk_modulus_GPa": 118, "shear_modulus_GPa": 96.8, "young_modulus_GPa": 228, "poisson_ratio": 0.18, "elastically_stable": true, "elastic_constants_GPa": {"C11": 250, "C12": 66.9, "C13": 54.1, "C22": 224, "C23": 52.7, "C33": 244, "C44": 103, "C55": 100, "C66": 108, "C15": 10.0, "C25": 17.2, "C35": -12.3, "C46": 21.1}, "density_g_per_cm3": 2.98, "hydrostatic_bulk_modulus_GPa": 118, "bulk_modulus_bounds_GPa": [118, 118], "shear_modulus_bounds_GPa": [95.1, 98.4], "universal_anisotropy_index": 0.18, "bulk_over_shear_modulus": 1.22, "young_moduli_along_x_y_z_GPa": [223, 197, 222], "linear_compressibilities_along_x_y_z_per_TPa": [2.59, 3.05, 2.85], "longitudinal_sound_speed_km_per_s": 9.11, "transverse_sound_speed_km_per_s": 5.7, "mean_sound_speed_km_per_s": 6.28, "debye_temperature_K": 831, "minimum_lattice_thermal_conductivity_W_per_m_K": 2.3}, "structure": {"cell": {"a": 5.751, "b": 6.845, "c": 5.783, "beta": 90.19}, "sites": [["Li", "4e", 0.132, 0.099, 0.0913], ["Ca", "4e", 0.4723, 0.1284, 0.759], ["Al", "4e", 0.1205, 0.6397, 0.0736], ["N", "4e", 0.2116, 0.1067, 0.4344], ["N", "4e", 0.2314, 0.647, 0.3928]], "relaxed_in": "r²SCAN", "starting_structure": "a calculated one from the Materials Project"}, "ground_state": {"method": "r²SCAN", "program": "dft", "energy_above_hull_meV_per_atom": 0, "magnetic_order": "none"}, "run_times": {"this_property": ["r²SCAN relaxation in a fixed cell for the elastic constants, 8 runs (20 atoms, 90 k-points): from 11 s (4 steps) to 21 s (5 steps) on 16 vCPUs (AMD EPYC), summing to 2.1 min."]}}